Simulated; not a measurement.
{"formula": "Na3HoSi2O7", "space_group": "P6_3/m", "property": "effective masses", "method": {"name": "r²SCAN without spin–orbit coupling or phonons, as the bare bands' conductivity masses, averaged over each edge's carriers at 300 K", "program": "Our DFT code and BoltzTraP2 26.3.1"}, "notes": ["A carrier's mass is the harmonic mean over directions.", "The distance to the next band is the least at one k-point, among the states within 0.1 eV of the edge.", "A density-of-states mass gives the effective density of states at 300 K, and can lie under the conductivity mass where a band isn't parabolic.", "Real 4f levels, which are left out, can lie within the gap, and then take the place of a band edge.", "The remaining notes are on the crystal's structure and ground state.", "Ho is calculated as trivalent, with its 4f electrons held in the core, so their moment and levels are left out. Its PAW file is pslibrary's, regenerated with an added f projector that was set by agreement with VASP.", "The gap in r²SCAN is usually too narrow, but the 4f levels that are left out, above all Pr's and Tb's, can really lie inside a wide gap, and make the real one narrower still."], "caution": "Some of these results are doubtful; see the notes after them.", "structure": {"cell": {"a": 9.393, "c": 13.703}, "sites": [["Na", "2b", 0, 0, 0], ["Na", "2c", "1/3", "2/3", 0.25], ["Na", "2d", "2/3", "1/3", 0.25], ["Na", "12i", 0.0144, 0.3311, 0.0878], ["Ho", "2a", 0, 0, 0.25], ["Ho", "4f", "1/3", "2/3", 0.0195], ["Si", "12i", 0.0183, 0.3457, 0.6406], ["O", "6h", 0.4174, 0.3153, 0.25], ["O", "12i", 0.0498, 0.8505, 0.1394], ["O", "12i", 0.1246, 0.6096, 0.1215], ["O", "12i", 0.1702, 0.44, 0.5645]], "relaxed_in": "r²SCAN", "starting_structure": "a measured one from the Crystallography Open Database"}, "values": {"electron_mass_mₑ": 0.52, "electron_masses_by_direction_mₑ": {"in the ab plane": 0.53, "along c": 0.51}, "electron_density_of_states_mass_mₑ": 0.52, "effective_density_of_conduction_states_at_300_K_per_cm3": 9.3e+18, "conduction_bottom_at": "Γ", "distance_to_the_next_conduction_band_eV": 0.63, "hole_mass_mₑ": 24, "hole_masses_by_direction_mₑ": {"in the ab plane": 43, "along c": 13}, "hole_density_of_states_mass_mₑ": 22, "effective_density_of_valence_states_at_300_K_per_cm3": 2.5e+21, "valence_top_at": "M", "distance_to_the_next_valence_band_eV": 0.0}, "ground_state": {"method": "r²SCAN", "program": "our DFT code", "energy_above_hull_meV_per_atom": 11, "magnetic_order_without_4f_moments": "none"}, "notes_on_the_results": {"notes": ["A check of the slopes at some points suggests that the interpolation makes the holes about 9% too heavy."], "on_the_method": {"known_error": "We have no test on bands as narrow as its holes', whose masses depend strongly on the functional, and whose real carriers often hop as small polarons."}}, "run_times": {"this_property": ["Our DFT code, r²SCAN single point with band energies, 6 runs (78 atoms, 18 k-points): from 23 s (bands at 10 k-points) to 3.1 min (bands at 320 k-points) on 16 vCPUs (AMD EPYC), summing to 9.3 min.", "BoltzTraP2, band interpolation and Boltzmann transport (78 atoms, 22 bands, 250 irreducible k-points): 9 s on 4 vCPUs (AMD EPYC).", "Together these used 2.5 vCPU-hours."]}}